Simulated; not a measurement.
{"material": "amorphous SiO₂/largely crystalline HfO₂ with an oxide layer of 75% Ge and 25% Pm", "family": "dipole layers between amorphous silica and largely crystalline hafnia", "design": {"dopant": "Ge", "codopant": "Pm", "share": 25}, "added_cations_1e14_per_cm2": {"Ge": 5.44, "Pm": 1.81}, "method": "Learned potentials made this structure. NEP89 quenched the two films, and PET-MAD relaxed them, and then, with every mass set to 25 u, melted the middle of the stack at 5000 K, held it at 3200 K for 4.5 ps, cooled it to 1400 K in 9 ps and then to 100 K, and relaxed it. r²SCAN in our DFT code at 500 eV (PAW, Γ point, dipole correction) then relaxed it for up to 12 steps, towards 0.12 eV/Å. Atoms tagged 0 stayed where the potentials put them, and those tagged 2 moved as one body. The undoped stacks' and crystalline oxides' values were calculated beforehand in our DFT code, with the same PAW files. A threshold shift is the vacuum step of a blank, which is the same stack with a layer of HfO₂, less this stack's. The learned potential is poor for open 4f shells, so it melted La in place of Pm, and only the DFT relaxation tells the two apart. There Pm is trivalent, with its 4f electrons held in the core, so their levels are left out of the gap.", "check_against_measurements": "This method missed its check: for six elements, differences between mean shifts were 0.32 V off, where 0.25 was allowed and predicting no change gives 0.44. That supports a large change's direction, and not its size. The other quantities are unchecked. No measured shift was compared for Ge. No measured shift was compared for Pm.", "limits": "There is no silicon channel, gate metal or fixed charge, and the layer was put at the interface by hand. The potentials have no explicit long-range electrostatics. PET-MAD's energies favour large dipoles more than r²SCAN's do, so it probably exaggerates differences between layers. The slab's free faces can set its gap. The melt's height is fixed by an assumed volume for each oxide, which the added thickness mostly repeats.", "note": "This is one small glass. Its step scatters from glass to glass by 0.6 to 1.2 V, depending on the layer, so only the mean of many is a prediction. A state's shares are as our DFT code divides it among the atoms, and another division would give other shares.", "caution": "Some of these results are doubtful; see the notes after them.", "zero_of_the_shifts": "The blank only adds HfO₂ to HfO₂, which should shift nothing, yet its vacuum step lies 0.26 ± 0.05 V from that of the stack with no layer, for an unknown cause. So the zero of these shifts is unsure by about that much, and those from the blank were mostly more negative than the measured ones. This layer's mean shift is negative from the blank and positive from the stack with no layer, so the calculation doesn't show which way it moves a threshold.", "threshold_shift_of_all_cells_V": {"mean": -0.128, "standard_error": 0.075, "cells": 126, "mean_from_the_stack_with_no_layer": 0.147}, "r2SCAN": {"vacuum_step_hafnia_less_silica_eV": -1.591, "slab_gap_eV": 3.64, "highest_filled_state_shares": {"Si": 0.0, "O": 0.94, "Hf": 0.06, "Ge": 0.0, "Pm": 0.0}, "lowest_empty_state_shares": {"Si": 0.0, "O": 0.39, "Hf": 0.61, "Ge": 0.0, "Pm": 0.0}, "threshold_shift_V": -0.204, "largest_force_left_eV_per_angstrom": 0.096, "dopants": {"Ge": {"effective_coordination_number": 4.13, "oxygen_bond_angstrom": 1.76, "share_of_its_oxygens_on_Si": 0.36, "share_of_its_oxygens_on_Hf": 0.41}, "Pm": {"effective_coordination_number": 4.52, "oxygen_bond_angstrom": 2.3, "share_of_its_oxygens_on_Si": 0.22, "share_of_its_oxygens_on_Hf": 0.56}}, "Si_O_Si_bridges": 42, "oxygens_on_one_Si": 11, "O_O_bonds": 0}, "structure_from_the_learned_potentials": {"cell_angstrom": [10.5, 10.5, 29.0], "elements": "Si O O Si O O Si O O O O O O O O O O O Si Si O Si O O O O Si Si O O Si O O Si Si O Si O Si Si O O O O Si Si O O O O O O O Si Si O O O Si Si Si O O Si O O O Si O O O Si O O O O Hf O O O O Hf O O O O Hf O O O O O O Hf O Hf O O Hf O O O O Hf Hf Hf Hf Hf O Hf Hf Hf Hf O Hf Hf Hf O Hf O O O O Hf O Hf O O O O O O O O O O Hf O O Hf O Hf O O Ge Ge Ge O O O O O Ge O O O O O Pm O O O O Pm Ge Ge O", "tags": "00100110100011011001000010011011101100100111100001101101110010010111010111121121111211222212122221221222112121112122112211122111221212221122211211111111111111111111111", "positions_angstrom": [[9.808, 4.388, 5.961], [6.827, 3.411, 7.755], [9.92, 1.847, 16.136], [0.954, 9.727, 6.409], [6.502, 7.398, 5.413], [4.784, 6.758, 9.936], [2.932, 4.437, 8.982], [2.878, 5.903, 8.317], [8.493, 7.534, 9.754], [0.759, 0.532, 5.423], [5.803, 4.938, 5.965], [9.678, 7.114, 7.416], [4.964, 5.647, 12.52], [3.039, 1.705, 11.741], [9.866, 4.404, 7.576], [3.104, 8.376, 9.192], [8.546, 1.824, 11.648], [4.779, 7.23, 7.25], [6.358, 0.833, 6.397], [8.2, 7.811, 11.315], [8.28, 4.0, 5.567], [10.03, 7.358, 5.853], [0.396, 3.266, 5.468], [7.738, 0.859, 7.295], [5.921, 4.59, 10.196], [0.888, 8.255, 5.727], [6.811, 3.658, 6.158], [9.715, 9.069, 13.508], [1.942, 9.908, 10.875], [4.859, 0.7, 7.113], [0.042, 4.072, 9.0], [9.292, 8.828, 11.95], [6.422, 3.119, 12.478], [3.263, 0.778, 7.547], [5.867, 3.402, 9.097], [3.04, 4.859, 10.662], [3.914, 7.117, 8.593], [10.159, 9.804, 7.431], [6.904, 1.95, 11.547], [6.037, 6.415, 6.608], [4.265, 3.652, 8.574], [0.419, 5.124, 10.218], [6.333, 2.11, 9.976], [1.595, 3.591, 8.718], [5.752, 9.592, 12.077], [0.844, 1.93, 6.273], [7.196, 6.24, 7.766], [6.655, 10.052, 5.416], [10.175, 5.834, 5.287], [0.678, 1.573, 10.682], [3.031, 7.854, 11.997], [2.39, 1.992, 6.836], [0.868, 9.071, 13.533], [2.183, 0.978, 10.578], [7.415, 8.677, 5.81], [9.031, 10.376, 14.12], [9.445, 3.121, 9.664], [3.013, 1.03, 9.153], [9.21, 0.554, 7.942], [8.287, 7.394, 8.185], [9.592, 1.72, 10.455], [6.299, 2.237, 5.552], [8.869, 8.301, 5.165], [3.172, 8.886, 10.748], [10.222, 1.77, 7.473], [6.746, 8.453, 11.521], [6.428, 0.522, 12.12], [4.856, 5.521, 10.987], [7.6, 8.695, 7.452], [9.088, 0.479, 9.529], [2.43, 9.941, 7.077], [1.434, 4.987, 11.497], [0.968, 9.357, 18.99], [9.954, 9.801, 16.598], [6.286, 5.716, 20.191], [6.237, 9.046, 23.823], [0.967, 0.537, 15.981], [4.86, 8.331, 18.689], [2.739, 9.048, 23.825], [10.12, 2.581, 19.574], [9.373, 7.721, 14.376], [9.465, 9.21, 18.45], [4.836, 5.058, 18.206], [4.484, 6.643, 21.821], [5.246, 9.24, 13.59], [4.463, 0.44, 18.199], [4.482, 2.645, 23.397], [9.735, 6.607, 23.782], [0.985, 9.367, 22.012], [2.735, 3.793, 23.835], [2.601, 7.216, 17.812], [6.233, 1.352, 23.768], [7.953, 0.448, 17.97], [2.736, 10.482, 22.292], [0.978, 1.397, 21.812], [6.237, 10.483, 22.295], [4.481, 1.392, 21.811], [6.595, 9.586, 16.14], [9.737, 10.487, 22.298], [9.737, 9.05, 23.83], [7.725, 3.188, 18.374], [4.486, 9.365, 22.006], [7.986, 1.396, 21.816], [4.487, 7.899, 23.402], [0.969, 1.015, 19.637], [8.018, 1.686, 19.654], [0.983, 2.645, 23.402], [2.993, 9.384, 18.532], [6.23, 3.794, 23.825], [0.986, 4.102, 19.42], [8.336, 6.695, 19.644], [8.26, 0.741, 15.8], [7.988, 7.899, 23.402], [9.934, 7.239, 18.214], [6.234, 5.233, 22.301], [2.734, 5.234, 22.307], [4.214, 6.534, 19.512], [7.278, 2.359, 15.554], [0.986, 7.901, 23.407], [9.734, 1.354, 23.772], [2.459, 9.416, 16.415], [6.332, 0.354, 20.069], [7.66, 5.59, 18.056], [9.736, 5.237, 22.308], [7.989, 6.645, 21.82], [0.912, 7.298, 19.782], [0.696, 4.483, 17.625], [9.987, 5.413, 20.163], [7.986, 4.119, 22.015], [7.99, 9.368, 22.01], [2.804, 8.023, 20.106], [2.736, 6.606, 23.778], [9.556, 0.217, 20.047], [2.731, 1.352, 23.763], [0.985, 4.12, 22.02], [6.239, 6.603, 23.772], [6.197, 9.777, 18.257], [4.577, 7.61, 15.899], [4.481, 4.116, 22.01], [7.984, 2.647, 23.402], [9.733, 3.796, 23.834], [4.286, 1.754, 19.76], [2.836, 0.189, 20.199], [0.982, 6.648, 21.824], [8.257, 6.47, 13.907], [6.411, 4.454, 18.789], [2.854, 7.708, 16.136], [8.231, 6.414, 12.148], [5.848, 2.987, 19.805], [9.709, 8.097, 20.442], [1.019, 6.28, 12.359], [1.617, 1.429, 14.321], [5.828, 8.426, 15.017], [2.473, 5.476, 20.091], [2.48, 2.673, 19.705], [8.375, 4.926, 14.603], [6.707, 6.992, 14.574], [2.171, 6.928, 14.746], [5.788, 4.123, 14.264], [1.377, 3.717, 12.457], [1.641, 1.026, 17.762], [7.576, 8.427, 18.868], [4.559, 9.652, 10.998], [9.144, 4.072, 16.623], [1.78, 7.603, 13.185], [2.47, 2.504, 13.242], [3.741, 3.247, 14.094]]}, "structure_after_r2SCAN": {"cell_angstrom": [10.5, 10.5, 29.0], "elements": "Si O O Si O O Si O O O O O O O O O O O Si Si O Si O O O O Si Si O O Si O O Si Si O Si O Si Si O O O O Si Si O O O O O O O Si Si O O O Si Si Si O O Si O O O Si O O O Si O O O O Hf O O O O Hf O O O O Hf O O O O O O Hf O Hf O O Hf O O O O Hf Hf Hf Hf Hf O Hf Hf Hf Hf O Hf Hf Hf O Hf O O O O Hf O Hf O O O O O O O O O O Hf O O Hf O Hf O O Ge Ge Ge O O O O O Ge O O O O O Pm O O O O Pm Ge Ge O", "tags": "00100110100011011001000010011011101100100111100001101101110010010111010111121121111211222212122221221222112121112122112211122111221212221122211211111111111111111111111", "positions_angstrom": [[9.808, 4.388, 5.961], [6.827, 3.411, 7.755], [9.964, 1.924, 15.911], [0.954, 9.727, 6.409], [6.502, 7.398, 5.413], [4.79, 6.781, 9.932], [2.938, 4.442, 8.986], [2.878, 5.903, 8.317], [8.537, 7.532, 9.731], [0.759, 0.532, 5.423], [5.803, 4.938, 5.965], [9.678, 7.114, 7.416], [5.022, 5.657, 12.51], [3.125, 1.818, 11.641], [9.866, 4.404, 7.576], [3.093, 8.387, 9.144], [8.561, 1.838, 11.633], [4.779, 7.23, 7.25], [6.358, 0.833, 6.397], [8.27, 7.829, 11.279], [8.28, 4.0, 5.567], [10.03, 7.358, 5.853], [0.396, 3.266, 5.468], [7.738, 0.859, 7.295], [5.936, 4.624, 10.154], [0.888, 8.255, 5.727], [6.811, 3.658, 6.158], [9.794, 9.108, 13.408], [2.012, 9.954, 10.896], [4.859, 0.7, 7.113], [0.057, 4.077, 8.991], [9.411, 8.822, 11.853], [6.445, 3.155, 12.398], [3.263, 0.778, 7.547], [5.867, 3.414, 9.086], [3.058, 4.887, 10.654], [3.914, 7.117, 8.593], [10.159, 9.804, 7.431], [6.927, 1.966, 11.506], [6.037, 6.415, 6.608], [4.265, 3.652, 8.574], [0.43, 5.141, 10.189], [6.34, 2.118, 9.948], [1.608, 3.59, 8.718], [5.785, 9.615, 11.977], [0.844, 1.93, 6.273], [7.196, 6.24, 7.766], [6.655, 10.052, 5.416], [10.175, 5.834, 5.287], [0.705, 1.584, 10.701], [3.096, 7.859, 11.905], [2.39, 1.992, 6.836], [0.944, 9.12, 13.488], [2.219, 1.021, 10.568], [7.415, 8.677, 5.81], [9.095, 10.443, 13.928], [9.476, 3.116, 9.66], [3.025, 1.037, 9.138], [9.21, 0.554, 7.942], [8.287, 7.394, 8.185], [9.622, 1.724, 10.456], [6.299, 2.237, 5.552], [8.869, 8.301, 5.165], [3.218, 8.92, 10.682], [10.222, 1.77, 7.473], [6.832, 8.497, 11.494], [6.44, 0.548, 12.084], [4.886, 5.539, 10.978], [7.6, 8.695, 7.452], [9.107, 0.485, 9.53], [2.43, 9.941, 7.077], [1.445, 5.04, 11.464], [1.02, 9.454, 18.739], [9.99, 9.881, 16.363], [6.354, 5.799, 19.896], [6.291, 9.146, 23.532], [1.016, 0.575, 15.75], [4.913, 8.436, 18.484], [2.793, 9.149, 23.534], [10.177, 2.681, 19.255], [9.426, 7.782, 14.299], [9.504, 9.304, 18.206], [4.893, 5.16, 17.91], [4.538, 6.743, 21.53], [5.202, 9.255, 13.455], [4.52, 0.524, 17.925], [4.536, 2.746, 23.106], [9.789, 6.707, 23.491], [1.04, 9.468, 21.721], [2.79, 3.894, 23.544], [2.656, 7.27, 17.622], [6.287, 1.453, 23.477], [7.999, 0.542, 17.717], [2.79, 10.583, 22.001], [1.032, 1.498, 21.521], [6.292, 10.584, 22.004], [4.536, 1.493, 21.52], [6.666, 9.686, 15.91], [9.791, 10.588, 22.007], [9.791, 9.151, 23.539], [7.776, 3.262, 18.086], [4.541, 9.466, 21.715], [8.04, 1.497, 21.525], [4.541, 8.0, 23.111], [1.024, 1.119, 19.352], [8.064, 1.785, 19.38], [1.037, 2.746, 23.111], [3.049, 9.482, 18.285], [6.284, 3.894, 23.534], [1.041, 4.208, 19.112], [8.39, 6.772, 19.346], [8.297, 0.838, 15.573], [8.042, 8.0, 23.112], [9.981, 7.344, 17.952], [6.288, 5.334, 22.01], [2.788, 5.335, 22.016], [4.256, 6.63, 19.244], [7.301, 2.453, 15.34], [1.04, 8.002, 23.116], [9.788, 1.455, 23.482], [2.482, 9.45, 16.189], [6.38, 0.453, 19.8], [7.743, 5.649, 17.755], [9.79, 5.337, 22.017], [8.043, 6.746, 21.529], [0.963, 7.416, 19.522], [0.722, 4.58, 17.324], [10.044, 5.501, 19.881], [8.04, 4.22, 21.724], [8.044, 9.468, 21.719], [2.86, 8.132, 19.874], [2.79, 6.707, 23.487], [9.61, 0.324, 19.777], [2.786, 1.452, 23.472], [1.039, 4.221, 21.729], [6.293, 6.704, 23.482], [6.244, 9.859, 18.015], [4.644, 7.731, 15.81], [4.535, 4.217, 21.719], [8.038, 2.748, 23.111], [9.787, 3.897, 23.543], [4.336, 1.856, 19.467], [2.896, 0.302, 19.919], [1.036, 6.748, 21.533], [8.313, 6.523, 13.844], [6.464, 4.551, 18.486], [2.912, 7.746, 15.955], [8.295, 6.431, 12.094], [5.902, 3.087, 19.518], [9.748, 8.194, 20.177], [1.003, 6.361, 12.266], [1.716, 1.452, 14.126], [5.873, 8.486, 14.859], [2.531, 5.565, 19.814], [2.532, 2.774, 19.405], [8.386, 4.971, 14.519], [6.748, 7.046, 14.456], [2.269, 6.914, 14.589], [5.887, 4.138, 14.169], [1.435, 3.799, 12.461], [1.726, 1.094, 17.495], [7.621, 8.507, 18.61], [4.629, 9.658, 10.861], [9.199, 4.073, 16.416], [1.827, 7.651, 13.073], [2.588, 2.594, 13.159], [3.844, 3.295, 14.054]]}, "notes_on_the_results": {"known_limit": "Where our DFT code holds a lanthanide's 4f shell in the core, it uses pslibrary's PAW files with an added f projector. That projector was set by agreement with VASP, so a repeat in VASP isn't wholly independent. "}, "run_times": ["melt and quench of 2 cells with the learned potential PET-MAD, 64 runs (167 atoms): 2,065 to 4,726 s each on 4 vCPUs (AMD EPYC, Intel Xeon).", "r²SCAN relaxation in our DFT code, 127 runs (167 atoms): 105 to 1,175 s each on 16 vCPUs (AMD EPYC, Intel Xeon).", "HSE06 single point in our DFT code, 4 runs (167 atoms): 451 to 855 s each on 16 vCPUs (AMD EPYC)."]}